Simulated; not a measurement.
{"formula": "Ba3V4O13", "space_group": "C2/c", "property": "Seebeck coefficient against doping and temperature", "of": {"carriers": "electrons"}, "method": {"name": "Boltzmann equation at a constant relaxation time, on HSE06's bands with spin–orbit coupling, as our own script fitted them to its levels and r²SCAN's", "program": "The DFT code and BoltzTraP2 26.3.1", "known_error": "In our only tests with gaps over 1 eV in r²SCAN, on three oxides and TiCoSb, whose gaps reach 2.2 eV, it fell short of all 14 measured coefficients, typically by a third. Our checks add no k-points between the lines that a note describes, so a value can occasionally be off by several times what they show, above all where many bands cross near an edge, as in a supercell."}, "notes": ["Each mass is that of one parabolic band with as many electrons and the same conductivity or Seebeck coefficient.", "The values without an axis are for grains of all orientations side by side. In so low a symmetry the axes are the conductivity's principal ones, which are found anew at each doping and temperature.", "While one sign of carrier conducts, the coefficient depends on how the relaxation time changes with energy, and not on its length. The second set of values has scattering in proportion to the density of states, which in doped crystals missed measurements by more, nearly always falling short, and sometimes had the wrong sign.", "The highest power factor is sought among the dopings of 10¹⁷ to 10²¹ per cm³ that give the coefficient the carriers' own sign, and leave the Fermi level within 0.5 eV of the gap.", "Doping only moves the Fermi level in the static crystal's bands, which is crude at 10²¹ per cm³. Phonon drag and polarons are left out, and whether the crystal can be so doped or so heated isn't calculated.", "The remaining notes are on the crystal's structure and ground state.", "In our tests on thirteen oxides of pentavalent V, the gap in r²SCAN was from 13% narrower than the measured one to 30% wider, and more often wider."], "caution": "Some of these results are doubtful; see the notes after them.", "structure": {"cell": {"a": 15.966, "b": 8.878, "c": 10.243, "beta": 111.6}, "sites": [["Ba", "4e", 0, 0.1001, 0.25], ["Ba", "8f", 0.2028, 0.1713, 0.6899], ["V", "8f", 0.0904, 0.1929, -0.0018], ["V", "8f", 0.1108, 0.4769, 0.3646], ["O", "4e", 0, 0.4228, 0.25], ["O", "8f", 0.0198, 0.1585, 0.5459], ["O", "8f", 0.1107, 0.3933, -0.0063], ["O", "8f", 0.1297, 0.096, 0.8914], ["O", "8f", 0.1438, 0.1379, 0.166], ["O", "8f", 0.162, 0.3188, 0.4357], ["O", "8f", 0.1668, 0.4517, 0.7725]], "relaxed_in": "r²SCAN", "starting_structure": "a measured one from the Crystallography Open Database"}, "values": {"net_doping_per_cm3": [1e+18, 1e+19, 1e+20, 1e+21], "seebeck_coefficient_microvolt_per_K": {"300 K": [-742, -544, -345, -139], "600 K": [-756, -557, -358, -148], "900 K": [-765, -566, -367, -160]}, "seebeck_coefficient_with_scattering_by_density_of_states_microvolt_per_K": {"300 K": [-744, -546, -347, -144], "600 K": [-759, -560, -361, -152], "900 K": [-767, -568, -369, -161]}, "seebeck_coefficient_by_axis_microvolt_per_K": {"best conducting": {"300 K": [null, null, null, null], "600 K": [-762, -563, -364, -154], "900 K": [-768, -570, -370, -162]}, "second": {"300 K": [-733, -534, -334, -120], "600 K": [-741, -542, -342, -130], "900 K": [-750, -552, -352, -143]}, "third": {"300 K": [-727, -529, -330, -127], "600 K": [-755, -557, -358, -152], "900 K": [-774, -575, -376, -173]}}, "conductivity_over_relaxation_time_1e18_per_ohm_m_s": {"300 K": [0.00094, 0.0094, 0.093, 0.79], "600 K": [0.00055, 0.0055, 0.054, 0.47], "900 K": [0.00039, 0.0038, 0.038, 0.33]}, "conductivity_over_relaxation_time_by_axis_1e18_per_ohm_m_s": {"best conducting": {"300 K": [null, null, null, null], "600 K": [0.001, 0.01, 0.099, 0.87], "900 K": [0.00071, 0.0071, 0.07, 0.62]}, "second": {"300 K": [0.00077, 0.0077, 0.075, 0.62], "600 K": [0.00041, 0.004, 0.04, 0.33], "900 K": [0.00026, 0.0026, 0.026, 0.22]}, "third": {"300 K": [0.00046, 0.0046, 0.045, 0.36], "600 K": [0.00025, 0.0025, 0.025, 0.21], "900 K": [0.00018, 0.0018, 0.018, 0.16]}}, "fermi_level_above_the_conduction_band_bottom_eV": {"300 K": [-0.19, -0.13, -0.07, 0.0], "600 K": [-0.41, -0.29, -0.17, -0.04], "900 K": [-0.63, -0.46, -0.28, -0.08]}, "conductivity_mass_in_electron_masses": {"300 K": [30, 30, 30, 35], "600 K": [51, 51, 52, 60], "900 K": [73, 73, 74, 85]}, "seebeck_mass_in_electron_masses": {"300 K": [6.9, 6.9, 6.8, 5.5], "600 K": [3.8, 3.8, 3.7, 3.0], "900 K": [2.7, 2.7, 2.7, 2.2]}, "highest_power_factor_over_relaxation_time_1e10_W_per_m_K2_s": {"300 K": 1.8, "600 K": 1.2, "900 K": 0.91}, "doping_at_that_power_factor_per_cm3": {"300 K": 5e+20, "600 K": 6e+20, "900 K": 6e+20}, "seebeck_coefficient_at_that_power_factor_microvolt_per_K": {"300 K": -203, "600 K": -203, "900 K": -203}, "gap_of_these_bands_eV": 4.56}, "ground_state": {"method": "r²SCAN", "program": "dft", "energy_above_hull_meV_per_atom": 2, "magnetic_order": "none"}, "notes_on_the_results": {"notes": ["The electrons are so heavy that they may hop rather than move in bands, which the calculation assumes.", "The bands are r²SCAN's, corrected by a fit to HSE06's own levels at 31 k-points. Near the edges the fit misses a point that is left out of it by about 2 meV, on average.", "The bands have a gap of 4.56 eV, against a gap of 3.38 eV in r²SCAN with spin–orbit coupling.", "Within 0.3 eV of their bottom, the conduction bands have minima at the zone-boundary point k = (1, 0, 0) (one valley), at the zone-boundary point k = (1, 0, −0.5) (one valley, 0.03 eV higher), at Γ (one valley, 0.25 eV higher) and at the zone-boundary point k = (0, 0, 0.5) (one valley, 0.29 eV higher). Here k is in the reciprocal axes of the conventional cell. Valleys with a barrier of under 15 meV between them count as one. Where two bands cross, the interpolation can make the crossing look like a valley.", "The sums count the calculated bands' states within 1.2 eV of the band edges, with BoltzTraP2's limit on the Fermi function's argument (fd._FD_XMAX) set to 60. For the second set, our script finds the mean squared velocity at each energy in bins of 0.005 meV, on up to eight randomly shifted k-meshes.", "BoltzTraP2 interpolated the bands from 454 k-points that symmetry leaves distinct, and misses further points near the edges by about 1 meV. The crystal's lattice planes lie up to 9.5 Å apart, so each k-point near a band edge was put on a line of 16 across the zone, at right angles to those planes. As a check, the sums were repeated with lines of half as many, and with a Fourier series that is smoother from one line to the next, each time with other random shifts. That changes the given tables of Seebeck coefficients and conductivities by 5% or less, with a coefficient's size taken as at least 86 μV/K and at most 500. Any that it changes by over 5%, or doesn't give, is null, as is an axis's coefficient wherever its conductivity is. So is any mass or power factor that rests on one, or itself changes by over 10%, or whose best doping isn't settled."]}, "run_times": {"this_property": ["r²SCAN+SOC single point with band energies, 14 runs (40 atoms, 18 k-points): from 32 s (bands at 4 k-points) to 4.4 min (bands at 43 k-points) on 16 vCPUs, summing to 37 min.", "Gaussian-process model of a hybrid's correction to the bands, 3 runs: 1 to 3 s each on 4 vCPUs (AMD EPYC), summing to 6 s.", "HSE06+SOC single point with band energies, 5 runs (40 atoms, 9 k-points, light settings): from 4.1 min (bands at 4 k-points) to 6.5 min (bands at 6 k-points) on 32 vCPUs (AMD EPYC), summing to 26 min.", "BoltzTraP2, band interpolation and Boltzmann transport, 3 runs (40 atoms, 38 bands): from 34 s (454 irreducible k-points) to 36 s (230 irreducible k-points) on 4 vCPUs (AMD EPYC), summing to 1.8 min.", "BoltzTraP2, band interpolation and search for valleys (40 atoms, 38 bands, 33 irreducible k-points): 2 s on 4 vCPUs (AMD EPYC).", "Together these used 24 vCPU-hours."]}}